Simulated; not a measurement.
{"formula": "K3Ce2ScSe6", "space_group": "C2/m", "property": "electric field gradients and quadrupole couplings", "method": {"name": "r²SCAN+rVV10", "program": "dft", "known_error": "In our tests on 74 crystals, none a known magnet or with a U, 83 quadrupole couplings lay typically 10% from the measured ones, but small ones can be far off, and in four salts with nearly degenerate d orbitals Fe's Mössbauer splittings were mostly 1.6 to 3 times too large."}, "notes": ["The gradients are for atoms at rest. Vzz is the tensor's principal value of largest size. A coupling is the size of eQVzz/h, for the isotope's tabulated quadrupole moment Q (Stone, IAEA, INDC(NDS)-0833, 2021). A site's number counts its element's sites in the structure's order.", "Spin–orbit coupling is left out, which can move the gradients at and beside Ce. In our tests it moved some heavy elements' by next to nothing, and Bi's in Bi₂Se₃ by over half.", "The gradients are those of the magnetic state, whose order, uneven filling of the orbitals or slight distortion can give a site a gradient or an asymmetry that the structure's symmetry forbids. Where it makes a site's atoms differ, the largest is given. An NQR line leaves out the hyperfine field of that order, which would split it.", "The remaining notes are on the crystal's structure and ground state.", "r²SCAN leaves the 4f electron of trivalent Ce at the Fermi level, which can make an insulator a metal. A partly filled 4f shell has several states in r²SCAN, and a calculation can end in one that is up to 0.1 eV per atom above the lowest.", "r²SCAN+rVV10 can choose the wrong magnetic order, or give one to a crystal that really has none."], "caution": "The crystal's structure or ground state is in some doubt; see the notes after the results.", "structure": {"cell": {"a": 7.346, "b": 12.726, "c": 7.926, "beta": 108.08}, "sites": [["K", "2a", 0, 0, 0], ["K", "4g", 0, 0.3296, 0], ["Ce", "4h", 0, 0.1662, 0.5], ["Sc", "2d", 0, 0.5, 0.5], ["Se", "4i", 0.2573, 0, 0.7082], ["Se", "8j", 0.2256, 0.3435, 0.7075]], "relaxed_in": "r²SCAN+rVV10", "starting_structure": "a calculated one from the Alexandria database"}, "values": {"sites": {"K1": {"Vzz_1e21_V_per_m2": -1.71, "asymmetry": 0.44, "isotope": "39K", "quadrupole_coupling_size_MHz": 2.49, "highest_NQR_line_MHz": 1.29}, "K2": {"Vzz_1e21_V_per_m2": -1.45, "asymmetry": 0.04, "isotope": "39K", "quadrupole_coupling_size_MHz": 2.12, "highest_NQR_line_MHz": 1.06}, "Ce": {"Vzz_1e21_V_per_m2": null}, "Sc": {"Vzz_1e21_V_per_m2": 0.057, "asymmetry": 0.35, "Vzz_axis": "at 50° to its shortest bond (to Se)", "isotope": "45Sc", "quadrupole_coupling_size_MHz": 0.303, "highest_NQR_line_MHz": 0.064}, "Se1": {"Vzz_1e21_V_per_m2": 4.93, "asymmetry": 0.1}, "Se2": {"Vzz_1e21_V_per_m2": 4.85, "asymmetry": 0.12}}}, "ground_state": {"method": "r²SCAN+rVV10", "program": "dft", "energy_above_hull_meV_per_atom": 20, "magnetic_order": "antiferromagnetic", "kind_of_order_is_decided_in_this_method": false}, "notes_on_the_results": {"notes": ["In 10²¹ V/m², Vzz comes out as +4.02 (asymmetry 0.00) at Ce. That isn't given as a value, since the f shell may be partly filled, and this calculation can't be relied on for which of its orbitals are filled.", "The remaining notes are on the crystal's structure and ground state.", "The magnetic order is undecided, since the lowest states are too close to rank with confidence.", "The gap depends on the order: in r²SCAN+rVV10 and on the same k-points, another state, with a net moment of 2.0 μB per formula unit, has a gap that is 0.08 eV narrower.", "Beside the open 4f shell of trivalent Ce, the gap in r²SCAN+rVV10 usually opens at the 4f levels, and one of this size was typically a third of HSE06's in our tests."]}, "run_times": {"this_property": ["r²SCAN+rVV10 single point with electric field gradients (12 atoms, 108 k-points, spin-polarised): 1.9 min on 16 vCPUs (Intel Xeon)."]}}